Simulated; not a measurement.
{"formula": "CaPt4P2", "space_group": "P4_2/mnm", "property": "Bader charges", "method": {"name": "r²SCAN, with Bader's analysis of the density", "program": "our DFT code", "known_error": "In our tests on over 100 crystals, our DFT code's and VASP's mean charges of an element differed by 0.01 e in the median, and by about 0.3 e at most, in perchlorates, where our DFT code's match a calculation with all the electrons."}, "notes": ["A Bader charge is not an oxidation state: in a salt it's usually smaller, and in an alloy it also counts how the atoms share the space.", "Our own script averages the atoms' charges, and gives any maximum of the density on a bond between two like atoms of a non-metal or metalloid to those atoms.", "Electrons between the atoms, as in an electride, count as an atom's unless the density has a maximum there.", "The values leave out spin–orbit coupling."], "structure": {"cell": {"a": 7.823, "c": 3.698}, "sites": [["Ca", "2a", 0, 0, 0], ["Pt", "8i", 0.1869, 0.5661, 0], ["P", "4f", 0.2707, 0.2707, 0]], "relaxed_in": "r²SCAN", "starting_structure": "a calculated one from the Alexandria database"}, "values": {"mean_charges_e": {"Ca": 1.44, "Pt": -0.35, "P": -0.01}, "mean_basin_volumes_Å3": {"Ca": 12.1, "Pt": 18.3, "P": 13.9}}, "ground_state": {"method": "r²SCAN", "program": "our DFT code", "energy_above_hull_meV_per_atom": 121, "magnetic_order": "none"}, "run_times": {"this_property": ["Our DFT code, r²SCAN single point with Bader charges (14 atoms, 400 k-points): 77 s on 4 vCPUs (Intel Xeon)."]}}